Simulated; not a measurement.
{"formula": "HgCl2", "space_group": "Pnma", "property": "relaxed structure and ground state", "method": {"name": "r²SCAN+rVV10", "program": "dft", "spin_orbit_shift_from": {"band gap": "r²SCAN+rVV10+SOC", "formation energy": "r²SCAN+rVV10+SOC"}, "in_general": "The crystal is relaxed with density functional theory in a plane-wave PAW code, using r²SCAN+rVV10, with spin. That is r²SCAN, a meta-GGA functional, with the nonlocal rVV10 term for dispersion forces. DFT starts from a learned potential's guess (PET-MAD or PET-OMat) where that lies near the starting structure, and from the starting structure too where the guess goes far. A few collinear magnetic orders are tried wherever a moment survives, and the relaxation keeps the starting symmetry unless such an order lowers it. All this is at 0 K, for perfectly ordered crystals, without zero-point energy, spin–orbit coupling or a Hubbard U."}, "values": {"volume_Å3_per_atom": 26.37, "density_g_per_cm3": 5.7, "formation_energy_eV_per_atom": -0.845, "cohesive_energy_eV_per_atom": 1.97, "band_gap_eV": 3.16, "least_direct_gap_eV": 3.16, "formation_energy_with_spin_orbit_eV_per_atom": -0.841, "band_gap_with_spin_orbit_eV": 3.16, "magnetic_order": "none"}, "structure": {"cell": {"a": 12.642, "b": 5.863, "c": 4.269}, "sites": [["Hg", "4c", 0.1249, 0.25, 0.0462], ["Cl", "4c", 0.2676, 0.25, 0.3831], ["Cl", "4c", 0.4833, 0.25, 0.7941]], "relaxed_in": "r²SCAN+rVV10", "starting_structure": "a measured one from the Crystallography Open Database", "before_relaxation": {"space_group": "Pnma", "cell": {"a": 12.735, "b": 5.963, "c": 4.325}, "sites": [["Hg", "4c", 0.126, 0.25, 0.05], ["Cl", "4c", 0.255, 0.25, 0.406], ["Cl", "4c", 0.496, 0.25, 0.806]]}}, "measured": ["Measured at an unlisted temperature: a = 12.735 Å, b = 5.963 Å and c = 4.325 Å (Wyckoff, Crystal Structures, volume 1, 1963; COD 9009212). The relaxed volume is 3.7% smaller. In the measured cell, the relaxed fractional coordinates put every atom within 0.19 Å of its measured place. One Hg atom's 2 nearest Cl in the measured crystal lie at a mean of 2.26 Å, and in the relaxed one the same atoms lie at a mean of 2.31 Å. Either the calculation or the measurement may be at fault, since published coordinates are often much less sure than the cell."], "notes_on_the_results": {"notes": ["Relaxed HgCl₂: space group Pnma, 12 atoms in the primitive cell, 26.37 Å³ per atom, 5.70 g/cm³", "Neighbours: Hg has 2 Cl at 2.31 Å (180° apart) [6 more Cl at 3.31 to 3.40 Å]. Cl1 has 1 Hg at 2.31 Å. Cl2 has 1 Hg at 2.31 Å.", "The strongest bonds, judged by their lengths, form separate HgCl₂ groups, and the shortest contact between those is Cl–Cl at 3.24 Å.", "DFT ends in this structure both from the starting structure and from a learned potential's guess.", "Formation energy: −0.845 eV per atom, from solid Hg (space group R-3m) and Cl₂ molecules.", "Magnetism: no moments survive from a start with parallel spins.", "Band gap (r²SCAN+rVV10): 3.16 eV, direct, at Γ.", "Band gap in r²SCAN+rVV10, with spin–orbit coupling: 3.16 eV, against 3.16 eV without it. With it the gap is direct, or nearly so.", "In r²SCAN+rVV10 the coupling raises the formation energy by 0.004 eV per atom, to −0.841."]}, "run_times": {"this_calculation": ["r²SCAN+rVV10 single point, 3 runs (12 atoms): from 9 s (24 k-points) to 51 s (24 k-points, spin-polarised) on 4 vCPUs, summing to 1.7 min.", "r²SCAN+rVV10 relaxation, 3 runs (12 atoms, 24 k-points): from 40 s (5 steps) to 1.7 min (11 steps) on 4 vCPUs, summing to 3.6 min.", "r²SCAN+rVV10 relaxation (12 atoms, 150 k-points, 2 steps): 11 s on 16 vCPUs (AMD EPYC).", "r²SCAN+rVV10 single point with band energies (12 atoms, 32 k-points, bands at 72 k-points): 8 s on 16 vCPUs (AMD EPYC).", "r²SCAN+rVV10 single point with band energies (12 atoms, 32 k-points, bands at 4 k-points): 16 s on 4 vCPUs (Intel Xeon).", "r²SCAN+rVV10+SOC single point with band energies (12 atoms, 24 k-points, bands at 13 k-points): 29 s on 16 vCPUs (AMD EPYC).", "Together these used 35 vCPU-minutes."]}}